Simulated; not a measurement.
{"formula": "LaAu8Zn4", "space_group": "I4/mmm", "property": "orbital make-up of the electronic states", "method": {"name": "r²SCAN, with Löwdin's projections of the states", "program": "our DFT code", "known_error": "In our tests on 61 crystals, our DFT code and VASP agreed within 0.05 eV on a centre and 1 point on a share nine times in ten, but another choice of orbitals often changes a share by 10 to 60% of itself, and typically moves a centre by 0.1 eV, or by 0.3 for an early metal's d and 0.7 for a metal's p."}, "notes": ["Our DFT code projects the states on free atoms' orbitals, made orthogonal by Löwdin's method, and our own script averages over energy, so counts and shares are approximate.", "A shell's centre is the mean energy of the middle 80% of its filled states, over all its element's atoms, and its marks are the means around their 10% and 90% points. Its count includes its share of the bonds, so a formally empty shell has one too.", "In our tests against measurement (in arXiv:1505.05245 and arXiv:2007.11150), r²SCAN put the d states of Zn and Cd 1.6 to 3.2 eV too high.", "Energies are from the Fermi level, and states are counted down to −12 eV, or −17 for La 5d and Zn 3d. A shell may have gaps between its marks, so its centre is a mean and needn't be a level. Weight in a distant band can pull a mark far out, and the centre too.", "Densities of states are of both spins, and are converged to about 5%, except beside narrow peaks and in dips. Those at the Fermi level are averaged over about 0.1 eV, so beside a steep edge they take in its tail.", "The d shell of La is wide enough to take in part of the neighbours' states, so its weight in the filled states and at the Fermi level can be too high.", "The f shell of La is empty in the free atom, so its count is mixed in from other states, and its weight in the filled states and at the Fermi level depends much on the projection.", "These states are calculated without spin–orbit coupling, which would split Au 5d."], "caution": "Some of these results are doubtful; see the notes after them.", "values": {"filled_shells": {"La 5d": {"electrons_per_atom": 2.4, "centre_eV": -3.41, "lower_mark_eV": -7.2, "upper_mark_eV": -0.4}, "La 4f": {"electrons_per_atom": 0.2, "centre_eV": -2.7, "lower_mark_eV": -6.0, "upper_mark_eV": -0.3}, "Au 5d": {"electrons_per_atom": 9.7, "centre_eV": -4.81, "lower_mark_eV": -6.5, "upper_mark_eV": -3.2}, "Zn 3d": {"electrons_per_atom": 10.0, "centre_eV": -7.85, "lower_mark_eV": -8.3, "upper_mark_eV": -6.8}}, "states_at_the_fermi_level_per_eV_per_atom": 0.32, "mean_states_per_eV_per_atom_in_ranges_from_the_fermi_level": {"−1.5 to 0 eV": 0.27, "−0.3 to 0 eV": 0.31, "0 to 0.3 eV": 0.38, "0 to 1.5 eV": 0.35}, "shares_at_the_fermi_level_percent": {"La 5d": 19, "Au 5d": 14, "La 4f": 2, "Zn 3d": 1, "the rest": 65}, "states_at_the_fermi_level_per_eV_per_atom_of_its_element": {"La 5d": 0.79, "La 4f": 0.089, "Au 5d": 0.071, "Zn 3d": 0.007}}, "structure": {"cell": {"a": 9.281, "c": 5.367}, "sites": [["La", "2a", 0, 0, 0], ["Au", "8i", 0.3367, 0, 0], ["Au", "8j", 0.2804, 0.5, 0], ["Zn", "8f", 0.25, 0.25, 0.25]], "relaxed_in": "r²SCAN", "starting_structure": "a calculated one from the Alexandria database"}, "ground_state": {"method": "r²SCAN", "program": "our DFT code", "energy_above_hull_meV_per_atom": 3, "magnetic_order": "none"}, "notes_on_the_results": {"notes": ["Within 1.5 eV of the Fermi level the density of states, per eV and atom and averaged over about 0.1 eV, is highest (0.45) at +0.35 eV. Within 1.5 eV of the Fermi level it is lowest (0.23) at −0.55 eV.", "The rest of the states lies in shells that aren't named, such as most elements' outer s, or in no orbital, as between the atoms. At the Fermi level it is so large that the named shells are a poor description. Most metals' empty p shells aren't projected on, so their neighbours' counts and shares take in part of that weight."]}, "run_times": {"this_property": ["Our DFT code, r²SCAN single point with density of states (13 atoms, 8×8×8 k-mesh, 14×14×14 k-mesh for the density of states): 35 s on 16 vCPUs (AMD EPYC)."]}}